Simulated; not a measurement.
{"formula": "TaMnAl2", "space_group": "P4mm", "property": "Bader charges", "method": {"name": "r²SCAN, with Bader's analysis of the density", "program": "our DFT code", "known_error": "In our tests on over 100 crystals, our DFT code's and VASP's mean charges of an element differed by 0.01 e in the median, and by about 0.3 e at most, in perchlorates, where our DFT code's match a calculation with all the electrons."}, "notes": ["Sites are numbered by element in the order of the structure's list, and are given only where an element's atoms differ by 0.05 e or more.", "A Bader charge is not an oxidation state: in a salt it's usually smaller, and in an alloy it also counts how the atoms share the space.", "Our own script averages the atoms' charges, and gives any maximum of the density on a bond between two like atoms of a non-metal or metalloid to those atoms.", "Electrons between the atoms, as in an electride, count as an atom's unless the density has a maximum there.", "The values leave out spin–orbit coupling."], "structure": {"cell": {"a": 3.076, "c": 6.094}, "sites": [["Ta", "1a", 0, 0, 0], ["Mn", "1b", 0.5, 0.5, 0.2312], ["Al", "1a", 0, 0, 0.4503], ["Al", "1b", 0.5, 0.5, 0.7146]], "relaxed_in": "r²SCAN", "starting_structure": "a calculated one from the Alexandria database"}, "values": {"mean_charges_e": {"Ta": 0.21, "Mn": -1.22, "Al": 0.5}, "charges_of_unlike_sites_e": {"Al1": 0.99, "Al2": 0.01}, "mean_basin_volumes_Å3": {"Ta": 17.0, "Mn": 16.3, "Al": 12.2}}, "ground_state": {"method": "r²SCAN", "program": "our DFT code", "energy_above_hull_meV_per_atom": 196, "magnetic_order": "none"}, "run_times": {"this_property": ["Our DFT code, r²SCAN single point with Bader charges (4 atoms, 3,584 k-points): 53 s on 4 vCPUs (Intel Xeon)."]}}